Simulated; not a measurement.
{"formula": "Ag3PdBr7", "space_group": "Cm", "property": "Bader charges", "method": {"name": "r²SCAN+rVV10, with Bader's analysis of the density", "program": "our DFT code", "known_error": "In our tests on over 100 crystals, our DFT code's and VASP's mean charges of an element differed by 0.01 e in the median, and by about 0.3 e at most, in perchlorates, where our DFT code's match a calculation with all the electrons."}, "notes": ["Sites are numbered by element in the order of the structure's list, and are given only where an element's atoms differ by 0.05 e or more.", "A Bader charge is not an oxidation state: in a salt it's usually smaller, and in an alloy it also counts how the atoms share the space.", "Our own script averages the atoms' charges, and gives any maximum of the density on a bond between two like atoms of a non-metal or metalloid to those atoms.", "The remaining notes are on the crystal's structure and ground state.", "r²SCAN+rVV10 puts Cu's and Ag's filled d levels too high, so such a compound's gap is typically 1 to 2 eV too narrow, and can close."], "caution": "The crystal's structure or ground state is in some doubt; see the notes after the results.", "structure": {"cell": {"a": 12.425, "b": 7.572, "c": 7.539, "beta": 120.8}, "sites": [["Ag", "2a", 0, 0, 0], ["Ag", "4b", 0.1787, 0.2634, 0.5037], ["Pd", "2a", 0.5817, 0, -0.0452], ["Br", "2a", 0.468, 0, 0.1442], ["Br", "2a", 0.7148, 0, 0.7873], ["Br", "2a", 1.0202, 0, 0.3706], ["Br", "4b", 0.2219, 0.2604, 0.1825], ["Br", "4b", 0.4407, 0.2324, 0.7122]], "relaxed_in": "r²SCAN+rVV10", "starting_structure": "a calculated one from the Alexandria database"}, "values": {"mean_charges_e": {"Ag": 0.53, "Pd": 0.69, "Br": -0.33}, "charges_of_unlike_sites_e": {"Br1": -0.31, "Br2": -0.32, "Br3": -0.45, "Br4": -0.3, "Br5": -0.31}, "mean_basin_volumes_Å3": {"Ag": 21.9, "Pd": 14.4, "Br": 31.5}}, "ground_state": {"method": "r²SCAN+rVV10", "program": "our DFT code", "energy_above_hull_meV_per_atom": 56, "magnetic_order": "none"}, "notes_on_the_results": {"notes": ["The remaining notes are on the crystal's structure and ground state.", "The crystal's relaxation moved far from the starting structure.", "The crystal's strongest bonds, judged by their lengths, formed layers before its relaxation, and now form a three-dimensional network."]}, "run_times": {"this_property": ["Our DFT code, r²SCAN+rVV10 single point with Bader charges (11 atoms, 5×5×5 k-mesh): 22 s on 16 vCPUs (Intel Xeon)."]}}